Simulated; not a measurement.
{"formula": "SnGeS3", "space_group": "P2_1/c", "property": "band gap", "method": {"name": "HSE06, without phonons or spin–orbit coupling, but for the values that name the coupling", "program": "dft", "known_error": "In our tests on 150 semiconductors to which it gave 1 to 4 eV, HSE06 missed the measured gap by 0.3 eV on average, and was up to about 1 eV too narrow in ionic ones."}, "notes": ["HSE06's band edges were sought on its k-mesh, at points where the ground state's bands lie at or near their edges, and where its own levels pointed to a narrower gap. So a place that symmetry doesn't fix is usually taken from those bands, and is only rough.", "The change that spin–orbit coupling makes to the gap is from HSE06 made self-consistent with it.", "Coordinates of k are in the reciprocal axes of the conventional cell."], "caution": "The crystal's structure or ground state is in some doubt; see the notes after the results.", "structure": {"cell": {"a": 7.312, "b": 10.14, "c": 6.849, "beta": 105.2}, "sites": [["Sn", "4e", 0.1234, 0.0802, 0.2743], ["Ge", "4e", 0.3177, 0.7093, 0.4966], ["S", "4e", 0.0529, 0.6769, 0.9196], ["S", "4e", 0.2225, 0.5054, 0.415], ["S", "4e", 0.4907, 0.2159, 0.6873]], "relaxed_in": "r²SCAN+rVV10", "starting_structure": "a measured one from the Crystallography Open Database"}, "values": {"band_gap_eV": 2.17, "gap_type": "indirect", "valence_top_at": "zone-boundary point k = (0.5, 0, 0)", "conduction_bottom_at": "Γ", "least_direct_gap_eV": 2.34, "least_direct_gap_at": "near k = (0.28, 0, 0.03)", "band_gap_with_spin_orbit_eV": 2.16, "least_direct_gap_with_spin_orbit_eV": 2.33}, "measured": ["Measured: band gap 2.23 eV."], "ground_state": {"method": "r²SCAN+rVV10", "program": "dft", "energy_above_hull_meV_per_atom": 0, "band_gap_eV": 1.64, "band_gap_with_spin_orbit_eV": 1.64, "magnetic_order": "none"}, "notes_on_the_results": {"notes": ["The remaining notes are on the crystal's structure and ground state.", "Learned potentials relaxed some other structures of this formula and put them higher, and DFT didn't calculate them, so one may still be lower."]}, "run_times": {"this_property": ["HSE06 single point with band energies (20 atoms, 24 k-points, bands at 2 k-points): 38 s on 32 vCPUs (Intel Xeon).", "HSE06 single point with band energies (20 atoms, 8 k-points, bands at 1 k-point): 18 s on 16 vCPUs (AMD EPYC).", "HSE06+SOC single point with band energies (20 atoms, 8 k-points, bands at 1 k-point): 88 s on 32 vCPUs (AMD EPYC).", "Together these used 72 vCPU-minutes."]}}